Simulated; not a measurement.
{"formula": "La6Pt4Sn", "space_group": "Cmcm", "property": "magnetic ground state among collinear orders", "method": {"name": "r²SCAN", "program": "dft", "known_error": "On metals with no moment on V to Ni or in an f shell in our tests, it told rightly whether a magnet has a net moment or is an antiferromagnet in 4 of 7, gave moments to 7 of 18 that have no magnetic order, and made weak magnets' moments several times too large. Its competing phases and elements may have used any of our builds. Put on one zero, their energies agreed within 0.13 meV per atom in nine of ten, but about one magnetic run in fifty ended in another state."}, "notes": ["The moments are spins alone, and a site's is that within a sphere whose radius is about 0.4 of its atom's shortest bond.", "A label such as La2 counts that element's sites, in the structure's order.", "The values with spin–orbit coupling rest on a further run, with no atom moved and the spins started along c. All the others leave it out.", "The polarisation is averaged over about 0.1 eV.", "r²SCAN can give a metal moments that are too large, or that the real one lacks, and can choose the wrong order."], "caution": "Some of these results are doubtful; see the notes after them.", "values": {"magnetic_order": "ferromagnetic", "kind_of_order_is_decided_in_this_method": false, "net_moment_μB_per_formula_unit": 0.55, "magnetisation_T": 0.02, "site_moments_μB": {"La2": 0.06}, "spin_polarisation_at_fermi_level_percent": 14, "with_spin_orbit": {"net_spin_moment_μB_per_formula_unit": 0.46}, "without_it_on_the_same_k_points": {"net_spin_moment_μB_per_formula_unit": 0.51}, "list_of_orders": [{"order": "parallel spins", "energy_meV_per_magnetic_atom": 0}, {"order": "no moments", "energy_meV_per_magnetic_atom": 28}]}, "structure": {"cell": {"a": 4.37, "b": 14.103, "c": 21.386}, "sites": [["La", "4a", 0, 0, 0], ["La", "4c", 0, 0.1721, 0.25], ["La", "8f", 0, 0.2679, 0.5853], ["La", "8f", 0, 0.4601, 0.1582], ["Pt", "8f", 0, 0.0967, 0.124], ["Pt", "8f", 0, 0.3623, 0.0411], ["Sn", "4c", 0, 0.8441, 0.25]], "relaxed_in": "r²SCAN", "starting_structure": "a calculated one from the Alexandria database"}, "ground_state": {"method": "r²SCAN", "program": "dft", "energy_above_hull_meV_per_atom": 44}, "notes_on_the_results": {"notes": ["By their coarse meshes of k-points, the list's energies can be several meV off.", "The magnetic order is undecided, since a rougher run with opposed spins, which are slight within the atomic spheres, ended near or below parallel spins and wasn't followed up. The values are for the lowest of the other states.", "No state is clearly lower than this one, of those found from five collinear starts. The list's distances and energies, per magnetic atom, are from rougher runs with fewer k-points, on the structure relaxed from parallel spins. With the two compared states relaxed and with the full k-points, the best other state lies 21 meV per magnetic atom higher. Most of the moment lies outside the spheres of the atoms that count as magnetic, so these energies aren't couplings between those atoms' spins. One rougher run, whose opposed spins are slight within the atomic spheres, ended 0.1 meV per magnetic atom above parallel spins, and isn't counted among the other states. So parallel spins may lead by less or not at all. The atoms that count as magnetic here are 1/6 of the La."]}}